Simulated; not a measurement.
{"formula": "SrLa2Fe2O7", "space_group": "I4/mmm", "property": "band gap", "method": {"name": "HSE06, without phonons or spin–orbit coupling", "program": "dft", "known_error": "In our tests on 44 magnetic insulators of 3d metals, HSE06 missed the measured gap, mostly an edge of absorption, by 0.7 eV on average, and was usually too wide."}, "notes": ["Whether the gap is direct is judged in the zone of the magnetic cell, which is twice as large as the crystal's primitive cell and folds its bands.", "Excitations within a partly filled d shell can absorb light far below this gap.", "The remaining notes are on the crystal's structure and ground state.", "r²SCAN+U can choose the wrong magnetic order, or give one to a crystal that really has none."], "values": {"band_gap_eV": 3.73, "gap_type": "indirect", "least_direct_gap_eV": 3.85, "sizes_of_the_largest_moments_within_atomic_spheres_μB": {"Fe": 3.89}}, "structure": {"cell": {"a": 3.899, "c": 20.693}, "sites": [["Sr", "2a", 0, 0, 0], ["La", "4e", 0, 0, 0.1814], ["Fe", "4e", 0, 0, 0.4065], ["O", "2b", 0, 0, 0.5], ["O", "4e", 0, 0, 0.2948], ["O", "8g", 0, 0.5, 0.1029]], "relaxed_in": "r²SCAN+U (U = 2.5 eV on Fe)", "starting_structure": "a guess, made by putting other elements into a known structure and scaling its cell"}, "ground_state": {"method": "r²SCAN+U", "program": "dft", "energy_above_hull_meV_per_atom": 5, "band_gap_eV": 2.74, "magnetic_order": "antiferromagnetic"}, "run_times": {"this_property": ["HSE06 single point with band energies (24 atoms, 20 k-points, bands at 8 k-points, spin-polarised): 69 s on 16 vCPUs (AMD EPYC)."]}}